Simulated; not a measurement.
{"formula": "Zr2InC", "space_group": "P6_3/mmc", "property": "relaxed structure and ground state", "method": {"name": "HSEsol", "program": "dft", "in_general": "The crystal is relaxed with density functional theory in a plane-wave PAW code, using HSEsol, a hybrid of PBEsol with a quarter of exact exchange at short range, with spin. DFT starts from a learned potential's guess (PET-MAD or PET-OMat) where that lies near the starting structure, and from the starting structure too where the guess goes far. A few collinear magnetic orders are tried wherever a moment survives, and the relaxation keeps the starting symmetry unless such an order lowers it. All this is at 0 K, for perfectly ordered crystals, without zero-point energy, spin–orbit coupling, a Hubbard U or long-range dispersion forces. Here r²SCAN relaxes each crystal first and searches its magnetic orders. HSEsol then relaxes it again on a coarser k-mesh, and its energy is corrected to the usual mesh by the change that r²SCAN shows between the two. In HSE06, where we tested it, that leaves an error of about 2 meV per atom in an insulator, and up to 20 in a metal. Where both functionals give a crystal no moments and a gap of over 0.15 eV, and r²SCAN shows that the coarser mesh displaces its structure, that is corrected in the same way.", "caveats": ["HSEsol keeps HSE06's screening length, which HSE06's authors chose partly by its agreement with 13 solids' measured band gaps."]}, "notes": ["HSEsol began from r²SCAN's result, and ran on a coarser k-mesh. Its energy is corrected to the usual mesh by the change that r²SCAN shows between the two, which in a metal leaves it uncertain by 5 to 20 meV per atom."], "values": {"volume_Å3_per_atom": 17.86, "density_g_per_cm3": 7.19, "formation_energy_eV_per_atom": -0.879, "band_gap_eV": 0.0, "magnetic_order": "none"}, "structure": {"cell": {"a": 3.327, "c": 14.908}, "sites": [["Zr", "4f", "1/3", "2/3", 0.5821], ["In", "2c", "1/3", "2/3", 0.25], ["C", "2a", 0, 0, 0]], "relaxed_in": "HSEsol", "starting_structure": "a calculated one from the Materials Project", "before_relaxation": {"space_group": "P6_3/mmc", "cell": {"a": 3.363, "c": 15.034}, "sites": [["Zr", "4f", "1/3", "2/3", 0.5823], ["In", "2c", "1/3", "2/3", 0.25], ["C", "2a", 0, 0, 0]]}}, "notes_on_the_results": {"notes": ["Relaxed Zr₂InC: space group P6_3/mmc, 8 atoms in the primitive cell, 17.86 Å³ per atom, 7.19 g/cm³", "Neighbours: Zr has 3 C at 2.28 Å, 9 Zr (3 at 3.11 and 6 at 3.33 Å) and 3 In at 3.15 Å. In has 6 Zr at 3.15 Å and 6 In at 3.33 Å [anticuboctahedron]. C has 6 Zr at 2.28 Å [CZr₆ octahedron, angles 86 to 94°].", "Formation energy: −0.879 eV per atom, from ω-Zr (space group P6/mmm; HSEsol puts this form 12 meV per atom lower than hcp Zr), tetragonal In (space group I4/mmm) and graphite (space group P6_3/mmc).", "Magnetism: no moments. No lower state with moments came from a search in r²SCAN.", "r²SCAN had relaxed the crystal to 18.41 Å³ per atom.", "Band gap (HSEsol): none, so it is a metal."]}, "run_times": {"this_calculation": ["r²SCAN single point, 7 runs (8 atoms): from 6 s (363 k-points, light settings) to 12 s (900 k-points) on 4 vCPUs (AMD EPYC), summing to 62 s.", "r²SCAN relaxation (8 atoms, 363 k-points, 5 steps): 11 s on 4 vCPUs (AMD EPYC).", "HSEsol relaxation (8 atoms, 128 k-points, 7 steps): 2.2 min on 16 vCPUs (AMD EPYC).", "Together these used 41 vCPU-minutes."]}}